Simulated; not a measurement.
{"formula": "Hg2(AsO4)F", "space_group": "C2/c", "property": "point defect", "of": {"defect": "La on Hg's site", "site": ["Hg", "8f", 0.0527, 0.2473, 0.4868]}, "method": {"name": "HSE06 supercell at one k-point, with the atoms held where r²SCAN left them after a search in PBEsol, and corrected for its size", "program": "VASP 6.6.1, with our DFT code for the band gap and the permittivities, and pydefect 0.10.1 for the correction"}, "notes": ["Charges from +1 to −1 were calculated, in a supercell of 96 atoms whose images lie 11.8 Å apart. There, at one mean-value k-point, away from Γ, VASP relaxed eleven defect structures with PBEsol, and then, with r²SCAN, the best at each charge that the defect held. A relaxation stops, often at its first step in the second functional, once it is predicted to gain under 4 meV more in the first or 8 meV in the second, and that gain is counted. One that runs out of steps may have up to 50 meV left. The size correction (after Kumagai and Oba) uses a static permittivity of 10.7 to 15.9 by axis. Of two sites it is on the one that is lowest at a charge of +1, by 0.19 eV in PBEsol. Its other charges were started only there, and on another site its levels may differ.", "Only the nearest neighbours are listed, so longer bonds may be left out.", "A shallow level's depth isn't the hybrid's own, since the model takes its mass and permittivity from the study in r²SCAN.", "The remaining notes are on the crystal's structure and ground state.", "The gap in r²SCAN is typically 20 to 30% too narrow, by our tests."], "caution": "Some of these results are doubtful; see the notes after them.", "values": {"host_band_gap_eV": 2.21, "stable_charges": [1, 0], "transition_levels": [{"charges": "+1/0", "above_valence_band_eV": 2.18, "below_conduction_band_eV": 0.03, "kind": "shallow donor"}]}, "structure": {"cell": {"a": 14.915, "b": 6.748, "c": 11.815, "beta": 124.04}, "sites": [["Hg", "8f", 0.0527, 0.2473, 0.4868], ["Hg", "8f", 0.1518, 0.3871, 0.8414], ["As", "8f", 0.1777, 0.1076, 0.3053], ["O", "8f", 0.0852, 0.0593, 0.1381], ["O", "8f", 0.1358, 0.2995, 0.3575], ["O", "8f", 0.1878, 0.0847, 0.904], ["O", "8f", 0.2034, 0.3414, 0.6752], ["F", "8f", 0.0124, 0.4147, 0.8913]], "relaxed_in": "r²SCAN", "starting_structure": "a guess, made by putting other elements into another crystal's structure, and relaxing or resizing it with learned potentials"}, "ground_state": {"method": "r²SCAN", "program": "our DFT code", "energy_above_hull_meV_per_atom": 0, "magnetic_order": "none"}, "notes_on_the_results": {"notes": ["VASP then ran HSE06 on two of the defect's structures and on the perfect cell, with the atoms held. Those are the states that were stable in r²SCAN or might become so, with any other spin that lay lowest in PBEsol but that neither of the two could hold, and the hybrid hasn't tested any other charge. The valence-band top is the perfect cell's highest level, moved by r²SCAN's step from its k-point to the true top, and the gap of 2.2 eV is HSE06's by our DFT code. These values leave out spin–orbit coupling, which narrows the ground state's gap by 0.05 eV.", "As the Fermi level rises through the gap, the defect's charge goes from +1 to 0. (+1/0) is shallow: no deeper state of its electron was found, and a hydrogen-like model with a calculated band mass of 0.33 free-electron masses binds it by roughly 0.03 eV. No negative state was found to be stable in the gap.", "Counting from the valence-band top, the study from r²SCAN's energies, in the same gap, has (+1/0) shallow, about 0.03 eV from the conduction-band bottom by a hydrogen-like model.", "At a charge of +1, it has 2 F at 2.31 to 2.35 Å and 5 O at 2.39 to 2.79 Å, where Hg had 4 O at 2.15 to 2.60 Å and 2 F at 2.42 to 2.46 Å.", "In HSE06 some of the charge is in a band at a charge of 0, so that state is left out.", "Where La has a partly filled d or f shell, its levels are less sure, since its structures and spins come from semilocal functionals, and a hybrid too can misplace such a shell. At a charge of −1 the extra electrons spread widely from each of the search's usual starting structures that settled in PBEsol, whose conduction band lies too low. So four distorted starting structures were relaxed again at a k-point where that band lies 0.75 eV higher. None gave a settled structure with those electrons localised in the gap. A DX centre isn't ruled out.", "These further numbers aren't settled. A state at a charge of 0 isn't counted, since some of the charge is in a band. If it is counted, then by HSE06's own states, at +1 and 0, (+1/0) lies 0.28 eV inside the conduction band. The energy of so spread an electron depends on the cell. At its one k-point, the perfect crystal's lowest empty level lies 0.41 eV above the conduction-band bottom, and the electron gains up to 0.09 eV by exchange with itself."], "on_the_method": {"known_error": "Twenty donors' levels were 0.13 eV from measured ones on average, but the eight deeper than 0.1 eV were 0.3 off and the worst 1.2."}}, "run_times": {"this_property": ["Our DFT code, r²SCAN single point (32 atoms, 24 k-points): 27 s on 4 vCPUs (Intel Xeon).", "Our DFT code, r²SCAN single point (32 atoms, 72 k-points): 18 s on 16 vCPUs (Intel Xeon).", "Our DFT code, HSE06 single point with band energies (32 atoms, 45 k-points, bands at 1 k-point): 8.7 min on 32 vCPUs (Intel Xeon).", "Our DFT code, r²SCAN single point with band energies (32 atoms, 45 k-points, bands at 4 k-points): 13 s on 16 vCPUs (AMD EPYC).", "Our DFT code, r²SCAN DFPT Γ-point phonons, permittivity and Born charges with their ground state (32 atoms, 60 k-points, further k-points of its own for the field's response): 14 min on 16 vCPUs (Intel Xeon).", "pydefect, finite-size charge corrections, 11 runs: 2 to 3 s each on 4 vCPUs, summing to 24 s.", "Its runs, timed or not, include those on the perfect crystal, and the semilocal search for the defect's structures."]}}